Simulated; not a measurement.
{"formula": "Rb3TlIn2O6", "space_group": "C2/m", "property": "lattice thermal conductivity", "of": {"temperature_K": 600}, "method": {"name": "the phonons' Boltzmann equation with three-phonon, four-phonon and isotope scattering, and wave-like tunnelling between branches, on forces from r²SCAN", "program": "The DFT code, phono3py 4.13 and FourPhonon 1.3, with our own scripts for the force constants", "known_error": "In our test of r²SCAN near 300 K on 7 crystals with such strongly damped phonons, it was typically a factor of 1.4 from the measured value, and mostly too low."}, "notes": ["Tl and In are ordered here on sites with like surroundings, over which a real sample may mix them at random. The conductivity is the ordered model's. Scattering by disorder is left out, so the disordered alloy's may be several times lower, above all where it mixes unlike masses.", "The conductivity is a mean over directions, for the perfect lattice as it is at 0 K, whether or not that survives to this temperature.", "The force constants were fitted to the forces in 118 randomly displaced supercells, with Born charges found by perturbation theory with r²SCAN.", "The strongest bonds set the cubic forces' share, which says little of a loosely held atom.", "The carriers' medians are weighted by the heat that each mode carries, and that of the free path needn't be the product of the other two. These medians follow whichever modes still carry the heat, so more scattering can raise them.", "Branches are counted from the lowest at each wavevector.", "The phonons' mesh has 810 wavevectors, and a listed mode's share of the heat is that of all its equivalent wavevectors together. The modes nearest Γ also stand for the longer waves that the mesh misses, so their shares, and those of the lowest frequencies, depend on the mesh.", "Tunnelling between branches is in the conductivity, and is left out of the shares of the heat and of the medians.", "An element's sites are numbered in the order in which the structure lists them.", "Wavevectors q are in the reciprocal axes of the conventional cell.", "The vibrations are calculated without spin–orbit coupling, which can shift them with such heavy atoms.", "The remaining notes are on the crystal's structure and ground state.", "The gap of an oxide of Zn, Cd, In or tetravalent Sn in r²SCAN is often half the real one."], "caution": "Some of these results are doubtful; see the notes after them.", "values": {"conductivity_W_per_m_K": 2.3, "conductivity_by_axis_W_per_m_K": {"a": 2.5, "b": 2.4, "c": 2.0}, "principal_conductivities_W_per_m_K": [1.9, 2.4, 2.5], "isotopically_pure_conductivity_W_per_m_K": 2.3, "conductivity_in_100_nm_grains_W_per_m_K": 1.9, "conductivity_by_axis_within_one_100_nm_grain_W_per_m_K": {"a": 2.2, "b": 2.1, "c": 1.6}, "frequency_below_which_heat_is_carried_in_100_nm_grains_cm-1": {"50%": 65, "90%": 152}, "percent_of_heat_by_the_lowest_three_branches_in_100_nm_grains": 63, "lattice_thermal_diffusivity_mm2_per_s": 0.9, "isochoric_heat_capacity_MJ_per_m3_K": 2.51, "heat_carriers": {"median_free_path_nm": 12, "median_speed_km_per_s": 2.3, "median_lifetime_ps": 4.2, "percent_of_heat_capacity_that_carries_half_the_heat": 1.0}, "frequency_below_which_heat_is_carried_cm-1": {"50%": 56, "90%": 142}, "percent_of_heat_by_frequency_cm-1": {"0 to 25": 9, "25 to 50": 35, "50 to 75": 23, "75 to 100": 11, "100 to 125": 8, "125 to 150": 4, "150 to 175": 2, "175 to 200": 1, "200 to 225": 0, "over 225": 5}, "percent_of_heat_by_branch": {"1": 20, "2": 24, "3": 26, "4": 3, "5": 2, "6": 1, "7 to 36": 24}, "modes_that_carry_the_most_heat": [{"branch": 3, "at": "q = (0, 0, 1/9)", "equivalent_wavevectors": 2, "frequency_cm-1": 28, "speed_km_per_s": 4.8, "lifetime_ps": 30, "percent_of_heat": 3.2}, {"branch": 3, "at": "q = (1/9, 0, 0)", "equivalent_wavevectors": 2, "frequency_cm-1": 32, "speed_km_per_s": 4.8, "lifetime_ps": 24, "percent_of_heat": 2.9}, {"branch": 3, "at": "q = (0, 1/5, 0)", "equivalent_wavevectors": 2, "frequency_cm-1": 32, "speed_km_per_s": 4.8, "lifetime_ps": 16, "percent_of_heat": 2.1}, {"branch": 3, "at": "q = (1/9, 1/5, −1/9)", "equivalent_wavevectors": 4, "frequency_cm-1": 46, "speed_km_per_s": 4.5, "lifetime_ps": 9.9, "percent_of_heat": 1.9}, {"branch": 2, "at": "q = (0, 1/5, 1/9)", "equivalent_wavevectors": 4, "frequency_cm-1": 25, "speed_km_per_s": 2.8, "lifetime_ps": 25, "percent_of_heat": 1.8}, {"branch": 2, "at": "q = (1/9, 0, −1/9)", "equivalent_wavevectors": 2, "frequency_cm-1": 20, "speed_km_per_s": 2.9, "lifetime_ps": 40, "percent_of_heat": 1.8}, {"branch": 3, "at": "q = (0, 1/5, 1/9)", "equivalent_wavevectors": 4, "frequency_cm-1": 39, "speed_km_per_s": 4.4, "lifetime_ps": 8.3, "percent_of_heat": 1.5}, {"branch": 3, "at": "q = (1/9, 1/5, 0)", "equivalent_wavevectors": 4, "frequency_cm-1": 45, "speed_km_per_s": 4.6, "lifetime_ps": 6.5, "percent_of_heat": 1.3}], "heat_capacity_weighted_anharmonic_linewidth_percent_of_frequency": 6.4, "cubic_forces_at_classical_thermal_displacements_percent_of_harmonic": 28, "four_phonon_percent_of_heat_carrying_phonons_scattering": 15, "tunnelling_percent_of_conductivity": 19}, "structure": {"cell": {"a": 5.872, "b": 10.173, "c": 6.693, "beta": 107}, "sites": [["Rb", "2a", 0, 0, 0], ["Rb", "4g", 0, 0.3351, 0], ["Tl", "2d", 0, 0.5, 0.5], ["In", "4h", 0, 0.1668, 0.5], ["O", "4i", 0.214, 0, 0.6774], ["O", "8j", 0.2322, 0.3272, 0.6783]], "relaxed_in": "r²SCAN", "starting_structure": "a calculated one from the Alexandria database"}, "ground_state": {"method": "r²SCAN", "program": "dft", "energy_above_hull_meV_per_atom": 2, "magnetic_order": "none"}, "notes_on_the_results": {"notes": ["The direction of the lowest principal value lies 1° from the normal to a and b.", "The conductivity would be 16% higher without four-phonon scattering, and unchanged in the relaxation-time approximation.", "Our own correction for the longest sound waves, which phono3py's mesh samples poorly, gives 9% of the conductivity.", "The grains' walls are taken to scatter every phonon. The conductivity in grains includes 0.43 W/(m K) of tunnelling, which was calculated again with the walls' scattering added to the modes' widths. The values by axis within one grain include tunnelling.", "Tunnelling isn't calculated again for the mean values without four-phonon scattering and with one isotope of each element, but is held at 0.43 W/(m K).", "By the fitted force constants, the lowest optical mode at Γ is 76 cm⁻¹, moving the atoms mostly along a, with 68% of its kinetic energy on Rb (46% on Rb2 and 22% on Rb1), 16% on Tl and 14% on In; and the lowest mode of the waves that double the cell, at q = (0, 0, 1/2), is 48 cm⁻¹, moving the atoms mostly along b, with 44% of its kinetic energy on Tl, 43% on In and 13% on O. A mode can be low because its atoms are heavy, so these shares needn't show which atom is held most loosely.", "At 600 K its phonons are strongly damped. Heat then also shifts their frequencies, which is left out, and can change the value by a third or more.", "A separate calculation of its harmonic spectrum, by frozen waves, found no imaginary mode at its own wavevectors."]}, "run_times": {"this_property": ["Drawing of randomly displaced supercells: 2 s on 4 vCPUs (AMD EPYC).", "r²SCAN single point, 56 runs: from 4 s to 54 s (both of those: 48 atoms, 2×2×2 k-mesh) on 16 vCPUs, summing to 12 min.", "r²SCAN single point, 66 runs: from 8 s (36 atoms, 6 k-points) to 19 s (36 atoms, 2×2×2 k-mesh) on 4 vCPUs, summing to 13 min.", "r²SCAN DFPT permittivity and Born charges with their ground state (12 atoms, 100 k-points, further k-points of its own for the field's response): 52 s on 16 vCPUs (Intel Xeon).", "phono3py and FourPhonon, phonon Boltzmann transport with three-phonon scattering and randomly sampled four-phonon processes, after a fit of force constants to given forces (12 atoms, 810 three-phonon q-points): 5.5 min on 16 vCPUs (AMD EPYC).", "Together these used 5.8 vCPU-hours."]}}